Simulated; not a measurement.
{"material": "amorphous Hf₆₇Si₂₇Zr₆ oxide", "nominal_atomic_percent": {"Hf": 22.33, "O": 66.67, "Si": 9.0, "Zr": 2.0}, "how_its_cells_were_made": "The learned potential PET-MAD-S 1.6 cooled 6 melts of about 100 atoms (starting temperature 4200 to 4500 K) at 92 to 99 K/ps, with its pressure corrected to DFT's, to 45% of their starting temperature, and then to 300 K in a few ps. VASP, in r²SCAN+rVV10 without spin, then relaxed each glass's atoms and volume at 0 K. Springs kept the hot anions from pairing. So fast a quench leaves more disorder than a real glass has, and the composition may really crystallise or unmix.", "cell": "Number 3 of 6. One cell's values scatter about the glass's.", "atoms_in_the_cell": {"Hf": 23, "O": 68, "Si": 9, "Zr": 2}, "structure": {"method": "A learned potential's quench, last relaxed in r²SCAN+rVV10 by our DFT code.", "cubic_cell_side_angstrom": 10.893, "positions_angstrom": {"Hf": [[4.11, 0.27, 5.46], [1.66, 5.93, 4.18], [9.94, 0.37, 2.84], [10.61, 3.88, 5.8], [3.19, 8.21, 6.54], [10.7, 3.52, 2.72], [5.85, 7.17, 10.89], [8.97, 6.32, 3.14], [0.59, 8.28, 8.25], [6.36, 8.7, 7.12], [0.51, 2.54, 10.07], [7.31, 9.74, 3.97], [1.94, 4.99, 7.9], [1.02, 8.58, 1.24], [8.66, 0.24, 9.32], [2.37, 0.76, 2.02], [7.79, 4.71, 0.08], [7.49, 3.49, 3.23], [8.79, 0.79, 6.31], [8.57, 8.86, 1.03], [2.47, 10.58, 9.71], [6.07, 5.62, 8.05], [0.02, 5.61, 0.51]], "O": [[6.59, 10.0, 8.67], [7.53, 2.66, 5.39], [5.67, 2.73, 3.45], [2.48, 9.89, 1.13], [10.4, 9.85, 1.46], [3.39, 6.75, 4.99], [7.05, 5.54, 3.54], [0.75, 3.79, 0.93], [3.05, 5.39, 2.86], [4.01, 5.1, 8.59], [9.19, 4.82, 1.64], [3.75, 4.76, 0.5], [7.61, 6.7, 0.74], [4.34, 1.17, 1.5], [5.23, 1.82, 6.37], [0.99, 10.41, 3.57], [8.07, 10.54, 2.17], [9.74, 10.72, 7.73], [0.2, 5.71, 2.74], [8.12, 8.14, 2.98], [6.05, 7.52, 8.93], [10.89, 3.84, 8.09], [6.34, 3.5, 7.84], [9.77, 4.26, 10.18], [8.12, 5.31, 8.88], [3.47, 1.29, 3.77], [9.51, 5.35, 6.93], [4.74, 2.86, 9.9], [9.34, 4.38, 4.23], [7.42, 6.85, 6.61], [4.98, 7.04, 6.8], [0.62, 1.68, 2.43], [7.03, 3.45, 1.28], [0.99, 9.01, 10.09], [2.45, 3.23, 7.05], [1.85, 6.61, 0.71], [4.35, 10.0, 10.06], [3.66, 1.03, 8.35], [9.06, 2.23, 2.84], [1.13, 5.45, 6.11], [6.05, 8.24, 4.7], [2.17, 3.89, 9.65], [9.56, 7.0, 4.92], [10.28, 2.0, 5.83], [1.23, 1.28, 8.56], [4.36, 7.14, 1.31], [2.16, 9.55, 7.93], [8.89, 9.34, 10.07], [7.31, 10.11, 6.03], [9.13, 10.63, 4.53], [3.17, 9.46, 4.72], [4.63, 9.65, 6.79], [5.67, 4.64, 5.85], [7.68, 1.41, 7.93], [1.49, 7.92, 3.22], [1.88, 1.28, 0.08], [6.47, 9.11, 0.41], [2.38, 0.8, 6.12], [5.98, 5.28, 10.14], [9.69, 7.94, 7.41], [5.67, 0.14, 3.78], [0.01, 6.19, 9.17], [1.17, 8.39, 5.74], [2.19, 7.04, 7.92], [9.81, 1.45, 10.37], [10.1, 7.38, 1.13], [6.57, 0.78, 10.34], [1.06, 3.84, 4.26]], "Si": [[6.22, 3.13, 6.21], [3.79, 4.13, 9.93], [3.24, 5.98, 1.39], [2.38, 1.67, 7.47], [9.76, 5.03, 8.62], [1.6, 9.13, 4.34], [4.93, 1.4, 2.97], [9.05, 6.86, 6.42], [5.94, 10.17, 10.19]], "Zr": [[5.42, 6.4, 4.77], [5.65, 1.68, 8.64]]}}, "density": {"method": "The volume that VASP's r²SCAN+rVV10 gave after the learned potential's quench.", "known_error": "It was 4% from the measured density (root mean square) in 45 oxide glasses and dense films.", "g_per_cm3": 7.23}, "thermal_conductivity": {"method": "Calculated by the harmonic theory of Allen and Feldman, in r²SCAN+rVV10 without spin, by our plane-wave PAW DFT code. That relaxed the cell's atoms again at its volume, to 0.003 eV/Å, and found its force constants by perturbation theory, at 500 eV and Γ. They were interpolated to 4×4×4 wavevectors, with the long-ranged forces of the Born charges. A mode's diffusivity sums its couplings to the others by the heat flux, and we gave that sum's delta function a Gaussian's standard deviation of 1.2 meV, which is four spacings of the lower half of the modes. The modes have Bose–Einstein statistics, and the structure is frozen at every temperature. Anharmonicity, the long free paths of sound waves, any electrons' heat and a film's interfaces are left out.", "known_error": "It usually reads low, and it failed its check on films. For about 55 bulk oxide glasses at room temperature, it gave a median 0.8 of the measured value, and 0.65 to 1.1 for eight in ten. About a quarter of those were measured as diffusivities, which we multiplied by our own heat capacities. For 19 oxide and nitride films the median was 0.8 too, but that range was 0.5 to 1.6, and it predicted the changes between one laboratory's films no better than assuming none. In–Zn and In–Ga–Zn oxides read 0.45 to 0.75, and no oxide of Hf or Zr could be checked. Other temperatures are nearly unchecked, and the cold values can be much lower still, as Si₃N₄'s was at 100 K.", "cautions": ["Some of these results are doubtful; see the notes after them."], "at_300_k_w_per_m_k": 0.715, "along_x_y_and_z_at_300_k_w_per_m_k": [0.663, 0.732, 0.75], "by_temperature_w_per_m_k": {"100 K": 0.374, "150 K": 0.498, "200 K": 0.592, "250 K": 0.662, "300 K": 0.715, "400 K": 0.784, "500 K": 0.824, "600 K": 0.849}, "notes_on_the_results": {"cautions": ["In this cell, some interpolated modes away from Γ are imaginary, and are left out."]}}, "dielectric_response": {"method": "Perturbation theory in r²SCAN+rVV10 by our DFT code, on a shifted 2×2×2 mesh, with the ions' part from the harmonic modes at Γ. One soft mode can dominate that part in a cell.", "known_error": "These weren't themselves checked against measurements. In 356 oxide cells both constants were a median 2% above those of a method in VASP, whose static constant erred by about 25% against measured oxides. That one was 1.6 to 1.8 times too high for five of nine films with much La or Zr, and only 0.4 to 0.6 of the four highest measured constants, those of Nb₂O₅, SrTa₂O₆, LaLuO₃ and a bismuth borate.", "electronic_dielectric_constant": 3.74, "static_dielectric_constant": 14.2, "mean_born_charges_e": {"Hf": 4.79, "O": -2.23, "Si": 3.48, "Zr": 4.91}}, "run_times": ["r²SCAN+rVV10 relaxation, perturbation theory with a field and Allen–Feldman sums in our DFT code (102 atoms): 712 s on 16 vCPUs (AMD EPYC)."]}